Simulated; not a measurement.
{"formula": "Gd5Y3O12", "space_group": "I2_12_12_1", "property": "surface energy and band edges", "of": {"face": "(0 1 1)", "terminations": ["GdO3, with GdY at 0.16 Å, GdO3 at 0.33 Å and GdO2 at 1.79 Å beneath it as cut", "GdO2, with Y2O2 at 0.27 Å beneath it as cut"]}, "method": {"name": "r²SCAN on a slab, with HSE06 for the band edges that are marked so", "program": "dft", "known_error": "Magnets with a gap are untested, and on ten faces of other crystals ionisation energies were on average 0.8 eV too low in r²SCAN and 0.4 eV off in HSE06, and up to 1.7 and 1.1 too low."}, "notes": ["The slab was started in the crystal's magnetic order, and no other was tried at the face.", "The band edges are the crystal's own, and leave out the face's states in the gap, which either side may hold.", "The moments are sizes, for each element's outermost atoms, however deep those lie. Each is within a sphere whose radius is about 0.4 of its atom's shortest bond, so a change in that bond at the face changes the value by that alone.", "The cut breaks 9.8 Gd–O (2.29 to 2.37 Å) and 4.9 Y–O (2.27 to 2.30 Å) bonds per nm², for the two new faces together.", "The slab's two sides differ, so its energy and stress are their means, and any pair of numbers is in the order of the terminations.", "The slab's atoms weren't shaken in DFT, so any distortion that orders the orbitals at the face may have been missed. In our tests with a U on six faces whose ions have a choice of orbitals, shaking lowered two surface energies, by 12 and 23%.", "The slab is bare and stoichiometric. A learned potential (PET-OMat, with Tb for Gd) chose its cut and starting positions, from which r²SCAN relaxed it, with its middle held. A reconstruction may have been missed.", "The remaining notes are on the crystal's structure and ground state.", "The gap in r²SCAN is typically 20 to 30% too narrow, by our tests.", "r²SCAN can choose the wrong magnetic order, or give one to a crystal that really has none."], "caution": "Some of these results are doubtful; see the notes after them.", "structure": {"cell": {"a": 10.723, "b": 10.728, "c": 10.736}, "sites": [["Gd", "4a", 0.0322, 0, 0.25], ["Gd", "4b", 0.25, 0.4686, 0], ["Gd", "4b", 0.25, 0.9676, 0], ["Gd", "4c", 0, 0.25, 0.0316], ["Gd", "4c", 0, 0.25, 0.5331], ["Y", "4a", 0.5329, 0, 0.25], ["Y", "8d", 0.2488, 0.2498, 0.7507], ["O", "8d", 0.1088, 0.3497, 0.8779], ["O", "8d", 0.1113, 0.1528, 0.3788], ["O", "8d", 0.1195, 0.1092, 0.6536], ["O", "8d", 0.1216, 0.3893, 0.1522], ["O", "8d", 0.1518, 0.3792, 0.6122], ["O", "8d", 0.1525, 0.1214, 0.1103]], "relaxed_in": "r²SCAN", "starting_structure": "a calculated one from the Materials Project", "slab": {"atoms": 120, "thickness_A": 22.8, "surface_cell": {"a": 9.29, "b": 9.29, "gamma": 109.5}}}, "values": {"mean_surface_energy_J_per_m2": 1.26, "ionisation_energy_eV": [4.78, 5.05], "electron_affinity_eV": [0.66, 0.93], "ionisation_energy_hse06_eV": [5.53, 5.81], "electron_affinity_hse06_eV": [0.22, 0.51], "filled_surface_states_above_valence_top_eV": 0.33, "empty_surface_states_below_conduction_bottom_eV": 0.65, "mean_tensile_surface_stress_averaged_over_directions_N_per_m": 0.2, "outer_atoms_move_out_from_slab_middle_A": [{"Gd": -0.17, "O": -0.1}, {"O": -0.07, "Gd": -0.17}], "moment_within_spheres_of_topmost_atoms_μB": [{"Gd": 6.77}, {"Gd": 6.78}], "their_moment_within_spheres_in_the_crystal_μB": [{"Gd": 6.85}, {"Gd": 6.85}]}, "ground_state": {"method": "r²SCAN", "program": "dft", "energy_above_hull_meV_per_atom": 0, "magnetic_order": "ferrimagnetic", "kind_of_order_is_decided_in_this_method": false}, "notes_on_the_results": {"notes": ["The lowest of the face's empty states lies only 1.32 eV under the lower of the two vacuum levels. If it's on that side, it may reach well outside the face.", "Another cut of this face gives 1.27 J/m², as the mean of its two sides.", "The remaining notes are on the crystal's structure and ground state.", "The magnetic order is undecided, since the lowest states are too close to rank with confidence."]}, "run_times": {"this_property": ["The learned potential PET-OMat, first guess at the structure, which DFT may not use (40 atoms): 17 s on 4 vCPUs (Intel Xeon).", "The learned potential PET-OMat, screening and relaxations of candidate slabs, 4 runs: from 82 s (at most 96 atoms, 1 face) to 5.1 min (at most 200 atoms, 7 faces) on 16 vCPUs (AMD EPYC), summing to 12 min.", "r²SCAN single point, 22 runs (spin-polarised): from 27 s (40 atoms, 36 k-points) to 12 min (160 atoms, 4 k-points, cell with vacuum) on 16 vCPUs, summing to 88 min.", "r²SCAN single point (40 atoms, 32 k-points, spin-polarised): 2.7 min on 4 vCPUs (Intel Xeon Platinum 8259CL).", "r²SCAN relaxation in a fixed cell, 9 runs (4 k-points, spin-polarised, cell with vacuum): from 70 s (80 atoms, 5 steps) to 8.3 min (160 atoms, 5 steps) on 16 vCPUs (AMD EPYC), summing to 32 min.", "r²SCAN relaxation in a fixed cell (240 atoms, 4 k-points, spin-polarised, cell with vacuum, 5 steps): 12 min on 32 vCPUs (Intel Xeon).", "r²SCAN single point with band energies (240 atoms, 4 k-points, bands at 14 k-points, spin-polarised, cell with vacuum): 25 min on 32 vCPUs (Intel Xeon).", "r²SCAN single point with band energies (40 atoms, 2×2×2 k-mesh, bands at 1 k-point, spin-polarised): 57 s on 4 vCPUs (AMD EPYC).", "r²SCAN single point with band energies, 5 runs (spin-polarised): from 22 s (40 atoms, 16 k-points, bands at 1 k-point) to 9.6 min (120 atoms, 9 k-points, bands at 14 k-points, cell with vacuum) on 16 vCPUs (AMD EPYC), summing to 35 min.", "HSE06 single point with band energies (40 atoms, 2×2×2 k-mesh, bands at 3 k-points, spin-polarised): 66 s on 32 vCPUs (AMD EPYC).", "HSE06 single point, 5 runs (spin-polarised, cell with vacuum): from 4.5 min (80 atoms, 4 k-points) to 6.8 min (160 atoms, 1 k-point) on 16 vCPUs (AMD EPYC), summing to 27 min.", "Together these used 73 vCPU-hours.", "These runs were for 5 cuts of its faces together."]}}